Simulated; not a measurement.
{"material": "amorphous Ge₂₃As₁₈Sb₁₈Se₄₁", "nominal_atomic_percent": {"As": 18.0, "Ge": 23.0, "Sb": 18.0, "Se": 41.0}, "how_its_cells_were_made": "A learned potential (a NEP) cooled 6 melts of about 100 atoms (starting temperature 1200 K) at 0.7 K/ps, under 0.3 GPa, and another, PET-MAD, annealed them. VASP, in r²SCAN+rVV10 without spin, then relaxed each glass's atoms and volume at 0 K. The melts were cooled under a load, which was chosen to bring six trial glasses near their measured densities. So fast a quench leaves more disorder than a real glass has, and the composition may really crystallise or unmix.", "cell": "Number 3 of 6. One cell's values scatter about the glass's.", "atoms_in_the_cell": {"As": 18, "Ge": 23, "Sb": 18, "Se": 41}, "structure": {"method": "A learned potential's quench, last relaxed in r²SCAN+rVV10 by our DFT code.", "cubic_cell_side_angstrom": 14.126, "positions_angstrom": {"As": [[8.96, 0.95, 9.57], [12.74, 9.63, 10.69], [7.34, 7.34, 8.28], [0.4, 10.24, 4.09], [13.3, 9.91, 6.23], [4.5, 4.15, 13.1], [5.26, 2.03, 12.0], [2.59, 9.03, 4.28], [6.6, 1.55, 8.97], [1.4, 12.41, 4.7], [5.02, 10.31, 0.49], [3.67, 9.06, 8.09], [3.06, 14.09, 1.36], [4.59, 3.68, 1.37], [6.87, 11.49, 7.48], [8.3, 13.17, 11.04], [10.94, 12.58, 3.92], [9.07, 2.33, 11.67]], "Ge": [[9.5, 1.53, 3.28], [0.2, 7.87, 7.23], [2.28, 3.35, 12.32], [10.51, 11.61, 13.82], [12.05, 9.73, 13.09], [3.27, 12.36, 3.09], [7.11, 3.99, 8.85], [5.42, 5.74, 8.16], [12.31, 0.33, 4.79], [1.99, 1.45, 3.0], [7.35, 3.19, 5.69], [6.05, 9.16, 7.36], [0.13, 14.08, 3.43], [7.27, 4.94, 13.07], [10.62, 7.53, 1.73], [11.61, 5.42, 13.61], [11.23, 13.17, 1.53], [7.78, 9.37, 3.59], [7.7, 6.65, 5.86], [11.32, 8.96, 4.99], [2.14, 3.55, 1.79], [8.51, 11.4, 9.3], [4.92, 7.8, 13.96]], "Sb": [[10.78, 9.0, 9.0], [1.11, 8.21, 9.83], [2.96, 11.48, 7.33], [11.88, 5.55, 9.31], [2.8, 3.6, 6.23], [11.91, 2.57, 9.19], [5.38, 1.12, 1.82], [12.95, 5.68, 6.62], [2.12, 7.35, 2.24], [4.99, 12.47, 9.1], [4.01, 11.87, 12.71], [3.62, 6.52, 10.37], [1.77, 4.34, 9.83], [1.44, 10.4, 12.28], [6.96, 11.61, 2.13], [2.61, 7.36, 6.31], [0.97, 0.68, 7.64], [13.02, 12.23, 10.1]], "Se": [[3.45, 2.48, 8.5], [8.94, 4.09, 7.22], [10.52, 7.85, 13.43], [3.03, 1.08, 11.94], [12.13, 5.77, 1.92], [11.43, 2.55, 11.74], [10.84, 6.69, 5.52], [8.81, 13.57, 4.28], [6.88, 7.41, 12.77], [2.84, 7.47, 12.86], [6.67, 1.11, 6.56], [11.3, 2.44, 4.51], [2.87, 10.52, 1.5], [7.88, 3.26, 3.39], [5.94, 8.47, 4.97], [4.74, 7.0, 2.04], [8.5, 4.58, 10.75], [9.31, 4.68, 0.21], [10.56, 13.09, 11.87], [0.29, 2.76, 6.27], [11.69, 9.43, 2.64], [0.07, 12.69, 12.34], [6.48, 0.81, 13.63], [8.34, 7.32, 2.43], [1.56, 5.14, 3.51], [0.65, 3.64, 14.05], [12.61, 13.88, 7.04], [8.84, 9.46, 10.66], [5.17, 10.52, 10.83], [14.05, 9.33, 0.13], [5.65, 4.89, 5.62], [13.85, 6.18, 10.93], [8.39, 10.68, 14.0], [10.56, 11.48, 8.06], [5.21, 12.01, 4.31], [9.18, 10.01, 5.46], [14.12, 1.44, 9.95], [10.01, 1.05, 1.02], [1.58, 12.0, 9.51], [13.58, 13.44, 1.24], [3.59, 1.52, 4.79]]}}, "density": {"method": "The volume that VASP's r²SCAN+rVV10 gave after the learned potential's quench.", "known_error": "It was about 4% under the measured density in 32 chalcogenide glasses and films.", "g_per_cm3": 4.98}, "thermal_conductivity": {"method": "Calculated by the harmonic theory of Allen and Feldman, in r²SCAN+rVV10 without spin, by our plane-wave PAW DFT code. That relaxed the cell's atoms again at its volume, to 0.003 eV/Å, and found its force constants by perturbation theory, at 300 eV and Γ. They were interpolated to 4×4×4 wavevectors, with the long-ranged forces of the Born charges. A mode's diffusivity sums its couplings to the others by the heat flux, and we gave that sum's delta function a Gaussian's standard deviation of 0.4 meV, which is four spacings of the lower half of the modes. The modes have Bose–Einstein statistics, and the structure is frozen at every temperature. Anharmonicity, the long free paths of sound waves, any electrons' heat and a film's interfaces are left out.", "known_error": "It usually reads low, and it failed its check on changes. For about 35 chalcogenide glasses and films at room temperature, it gave a median of about 0.75 of the measured value, and 0.6 to 1.15 for eight in ten. Most bulk selenides read about 0.7, as did Ge₂Sb₂Te₅, the best-measured film, while one laboratory's films and two Te-rich glasses mostly read high. It followed the changes among bulk Ge–Ga–Se glasses, but among like tellurides it did worse than assuming none. Other temperatures are unchecked, and many such glasses soften or crystallise below 600 K.", "at_300_k_w_per_m_k": 0.159, "along_x_y_and_z_at_300_k_w_per_m_k": [0.153, 0.162, 0.163], "by_temperature_w_per_m_k": {"100 K": 0.144, "150 K": 0.153, "200 K": 0.157, "250 K": 0.158, "300 K": 0.159, "400 K": 0.16, "500 K": 0.161, "600 K": 0.161}}, "dielectric_response": {"method": "Perturbation theory in r²SCAN+rVV10 by our DFT code, on one shifted k-point, with the ions' part from the harmonic modes at Γ. One soft mode can dominate that part in a cell.", "known_error": "These weren't checked against measurements, and defect levels in a quenched cell's gap can inflate them. In 99 chalcogenide cells the electronic constant was a median 6% above that of a method in VASP, and the static one 9%. In this cell, the program warned that the k-points may be too few for this response.", "electronic_dielectric_constant": 12.1, "static_dielectric_constant": 19.3, "mean_born_charges_e": {"As": -0.19, "Ge": 2.02, "Sb": 1.91, "Se": -1.89}}, "run_times": ["r²SCAN+rVV10 relaxation, perturbation theory with a field and Allen–Feldman sums in our DFT code (100 atoms): 951 s on 16 vCPUs (AMD EPYC)."]}